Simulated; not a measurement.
{"formula": "Ag2HgSiSeS3", "space_group": "Cm", "property": "lattice thermal conductivity", "of": {"temperature_K": 300}, "method": {"name": "the phonons' Boltzmann equation with three-phonon, four-phonon and isotope scattering, and wave-like tunnelling between branches, on forces from r²SCAN", "program": "The DFT code, phono3py 4.13 and FourPhonon 1.3, with our own scripts for the force constants", "known_error": "In our tests near 300 K, some in PBEsol, crystals that were too anharmonic for this method or had imaginary modes came out at 0.3 to 4 times the measured value."}, "notes": ["Se and S are ordered here on sites with like surroundings, over which a real sample may mix them at random. The conductivity is the ordered model's. Scattering by disorder is left out, so the disordered alloy's may be several times lower, above all where it mixes unlike masses.", "Wavevectors q are in the reciprocal axes of the conventional cell.", "The values leave out spin–orbit coupling.", "The remaining notes are on the crystal's structure and ground state.", "r²SCAN puts Cu's and Ag's filled d levels too high, so such a compound's gap is typically 0.6 to 1.1 eV too narrow, and can close."], "caution": "Some of these results are doubtful; see the notes after them.", "structure": {"cell": {"a": 8.042, "b": 7.894, "c": 7.048, "beta": 124.17}, "sites": [["Ag", "4b", 0, 0.2235, 0], ["Hg", "2a", 0.4658, 0, 0.4936], ["Si", "2a", 0.9671, 0, 0.4786], ["Se", "2a", 0.3106, 0, 0.7364], ["S", "2a", 0.8572, 0, 0.6923], ["S", "4b", 0.3718, 0.2835, 0.2588]], "relaxed_in": "r²SCAN", "starting_structure": "a calculated one from the Open Quantum Materials Database"}, "values": {"conductivity_W_per_m_K": null}, "ground_state": {"method": "r²SCAN", "program": "dft", "energy_above_hull_meV_per_atom": 29, "magnetic_order": "none"}, "notes_on_the_results": {"notes": ["The conductivity isn't settled, since at 300 K the calculated widths of its phonons are on average 11.7% of their frequencies, and we trust this perturbation theory only up to 8%. Without four-phonon scattering, whose calculated rates are unsure once they are so high, the mean width would be 7.4%. The fitted force constants give no imaginary phonon.", "The solution itself came to 0.33 W/(m K), as a mean over directions. That and the figures below may be far off, and count as no values. In our tests, crystals that were too anharmonic mostly came out at 0.4 to 0.9 times their measured conductivities, but CuI at 4 times. The force constants were fitted to the forces in 178 randomly displaced supercells, with Born charges found by perturbation theory with r²SCAN.", "By direction, the solution came to 0.36 W/(m K) along a, 0.33 along b and 0.34 along c, and its principal values are 0.30, 0.33 and 0.37. The lowest lies 14° from the normal to a and b.", "The heat capacity is 1.63 MJ/(m³ K). In displacements as large as classical thermal motion's, the cubic forces are 23% of the harmonic ones. The strongest bonds set that figure, which says little of a loosely held atom. Over all the modes, most of which carry little heat, the phonons' widths are on average 11.7% of their frequencies, and would be 7.4% without four-phonon scattering. Four-phonon collisions make 41% of the scattering of those that carry the heat.", "Half of the heat is carried by phonons below 25 cm⁻¹, and nine tenths below 154, in a spectrum that reaches 519 and whose widest gap runs from 334 to 427. Half is carried by free paths of over 2.2 nm, in modes that hold 0.94% of the heat capacity. Half is carried by phonons that are faster than 1.2 km/s, and half by those that live longer than 2.1 ps. These medians follow whichever modes still carry the heat, so more scattering can raise them.", "By frequency, in steps of 50 cm⁻¹ from zero, the shares of the heat are 73, 14, 3, 2, 2, 1, 0, 0 and 3%, with 3% above 450. By branch, counted from the lowest at each wavevector, the first 6 carry 22, 25, 8, 8, 8 and 4%, and the other 18 together 25%.", "These are the 8 modes with the largest shares of the heat on this mesh of 1,458 wavevectors, each with its number of equivalent wavevectors, its frequency, speed and lifetime, and their joint share: branch 2 at q = (1/9, 0, 0), ×2, 10 cm⁻¹, 1.8 km/s, 29 ps, 3.2%; branch 1 at q = (1/9, 0, −1/9), ×2, 9 cm⁻¹, 1.6 km/s, 33 ps, 3.0%; branch 1 at q = (1/9, 1/9, −1/9), ×4, 11 cm⁻¹, 1.6 km/s, 21 ps, 2.9%; branch 2 at q = (0, 0, 1/9), ×2, 11 cm⁻¹, 1.7 km/s, 29 ps, 2.8%; branch 2 at q = (0, 1/9, 0), ×2, 10 cm⁻¹, 2.1 km/s, 18 ps, 2.3%; branch 1 at q = (0, 1/9, 0), ×2, 6 cm⁻¹, 1.3 km/s, 44 ps, 2.3%; branch 2 at q = (1/9, 0, −1/9), ×2, 9 cm⁻¹, 1.5 km/s, 29 ps, 2.2%; branch 1 at q = (0, 1/9, 1/9), ×4, 11 cm⁻¹, 1.7 km/s, 12 ps, 1.9%. The modes nearest Γ also stand for the longer waves that the mesh misses, so their shares, and those of the lowest frequencies, depend on the mesh. The four-phonon rates are sampled at random, so the lifetime and share of a mode that is scattered mostly that way can be far off.", "It would be 45% higher without four-phonon scattering, the same with one isotope of each element, and the same by relaxation times, which treat every collision as resisting the flow. Tunnelling between modes gives 50% of it, or 0.16 W/(m K), which is left out of the shares of the heat above. Our own correction for the longest sound waves, which phono3py's mesh samples poorly, gives 7% of the conductivity. In grains of 100 nm, whose walls scatter every phonon, it is 0.31 W/(m K), or 94% as much. Of the heat in those grains, tunnelling aside, half is carried below 27 cm⁻¹ and nine tenths below 208, and the lowest three branches carry 50%. With the bulk crystal's tunnelling, the conductivity within such a grain is 0.34 W/(m K) along a, 0.31 along b and 0.31 along c. Tunnelling isn't calculated again for the mean values without four-phonon scattering, with one isotope of each element and in grains, but is held at 0.16 W/(m K).", "By the fitted force constants, the lowest optical mode at Γ is 21 cm⁻¹, moving the atoms mostly along b, with 50% of its kinetic energy on Hg and 39% on Ag; and the lowest mode of the waves that double the cell, at q = (1/2, 1/2, 1/2), is 15 cm⁻¹, with 53% of its kinetic energy on Ag and 33% on Hg. Under 40 cm⁻¹ the fit can be off by tens of cm⁻¹, and can hide a weak instability.", "At 300 K its phonons are strongly damped. Heat then also shifts their frequencies, which is left out, and can change the value by a third or more.", "A separate calculation of its harmonic spectrum, by frozen waves, found no imaginary mode at its own wavevectors."]}, "run_times": {"this_property": ["Drawing of randomly displaced supercells: 2 s on 4 vCPUs (AMD EPYC).", "r²SCAN single point, 102 runs: from 9 s (40 atoms, 9 k-points) to 21 s (40 atoms, 16 k-points) on 16 vCPUs (AMD EPYC), summing to 23 min.", "r²SCAN single point, 80 runs: from 10 s (24 atoms, 9 k-points) to 40 s (32 atoms, 9 k-points) on 4 vCPUs (AMD EPYC), summing to 32 min.", "r²SCAN DFPT permittivity and Born charges with their ground state (8 atoms, 128 k-points, 432-point k-mesh for the density and further k-points of its own for the field's response): 2.4 min on 16 vCPUs (AMD EPYC).", "phono3py and FourPhonon, phonon Boltzmann transport with three-phonon scattering and randomly sampled four-phonon processes, after a fit of force constants to given forces (8 atoms, 1,458 three-phonon q-points): 7.5 min on 16 vCPUs (Intel Xeon).", "Together these used 11 vCPU-hours."]}}